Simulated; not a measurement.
{"formula": "SrCu3Si2", "space_group": "C2/m", "property": "Bader charges", "method": {"name": "r²SCAN, with Bader's analysis of the density", "program": "our DFT code", "known_error": "In our tests on over 100 crystals, our DFT code's and VASP's mean charges of an element differed by 0.01 e in the median, and by about 0.3 e at most, in perchlorates, where our DFT code's match a calculation with all the electrons."}, "notes": ["A Bader charge is not an oxidation state: in a salt it's usually smaller, and in an alloy it also counts how the atoms share the space.", "Our own script averages the atoms' charges, and gives any maximum of the density on a bond between two like atoms of a non-metal or metalloid to those atoms.", "Electrons between the atoms, as in an electride, count as an atom's unless the density has a maximum there."], "structure": {"cell": {"a": 15.26, "b": 3.995, "c": 7.151, "beta": 113.35}, "sites": [["Sr", "4i", 0.1556, 0, 0.0737], ["Cu", "4i", 0.029, 0, 0.3597], ["Cu", "4i", 0.3158, 0, 0.5563], ["Cu", "4i", 0.412, 0, 0.3498], ["Si", "4i", 0.1798, 0, 0.6408], ["Si", "4i", 0.4803, 0, 0.8169]], "relaxed_in": "r²SCAN", "starting_structure": "a calculated one from the Alexandria database"}, "values": {"mean_charges_e": {"Sr": 1.34, "Cu": -0.19, "Si": -0.38}, "mean_basin_volumes_Å3": {"Sr": 18.5, "Cu": 14.2, "Si": 19.5}}, "ground_state": {"method": "r²SCAN", "program": "our DFT code", "energy_above_hull_meV_per_atom": 54, "magnetic_order": "none"}, "run_times": {"this_property": ["Our DFT code, r²SCAN single point with Bader charges (12 atoms, 450 k-points): 22 s on 16 vCPUs (AMD EPYC)."]}}